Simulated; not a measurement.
{"material": "amorphous Si₆₇P₂₈K₅ oxide", "nominal_atomic_percent": {"K": 1.63, "O": 67.37, "P": 9.14, "Si": 21.86}, "how_its_cells_were_made": "The learned potential PET-MAD-S 1.6 cooled 6 melts of about 100 atoms (starting temperature 4100 to 4500 K) at 90 to 99 K/ps, with its pressure corrected to DFT's, to 45% of their starting temperature, and then to 300 K in a few ps. VASP, in r²SCAN+rVV10 without spin, then relaxed each glass's atoms and volume at 0 K. Springs kept the hot anions from pairing. So fast a quench leaves more disorder than a real glass has, and the composition may really crystallise or unmix.", "cell": "Number 6 of 6. One cell's values scatter about the glass's.", "atoms_in_the_cell": {"K": 1, "O": 67, "P": 9, "Si": 22}, "structure": {"method": "A learned potential's quench, last relaxed in r²SCAN+rVV10 by our DFT code.", "cubic_cell_side_angstrom": 11.089, "positions_angstrom": {"K": [[1.54, 8.84, 0.07]], "O": [[3.72, 7.52, 8.99], [5.74, 7.53, 7.05], [8.48, 0.66, 0.7], [10.32, 7.27, 7.08], [10.49, 5.81, 9.36], [6.31, 11.0, 2.53], [5.54, 5.67, 8.67], [8.27, 10.38, 9.59], [7.24, 9.76, 6.66], [6.11, 7.47, 10.45], [10.35, 0.18, 10.07], [1.53, 1.78, 0.26], [10.24, 4.69, 0.41], [3.58, 1.38, 4.35], [10.52, 3.23, 6.78], [5.27, 4.22, 1.25], [2.16, 2.11, 8.68], [2.5, 8.54, 6.78], [3.59, 3.21, 10.54], [1.04, 4.03, 10.03], [8.87, 3.88, 4.92], [10.71, 5.48, 5.53], [4.93, 3.45, 5.28], [2.38, 4.49, 4.72], [1.37, 8.18, 2.43], [10.27, 10.34, 7.46], [8.9, 5.28, 2.6], [7.87, 6.62, 8.14], [3.74, 10.76, 2.25], [9.13, 8.67, 5.49], [0.79, 5.75, 3.02], [10.47, 1.94, 1.81], [2.73, 5.99, 6.93], [5.22, 10.34, 0.1], [6.52, 5.22, 6.48], [1.5, 0.77, 2.78], [5.62, 9.51, 8.67], [2.24, 7.11, 4.54], [8.1, 1.67, 3.12], [0.07, 3.43, 4.29], [4.53, 6.0, 5.03], [8.27, 3.25, 1.08], [1.24, 7.42, 8.71], [1.12, 6.27, 0.12], [6.25, 3.11, 10.23], [5.05, 1.65, 1.04], [10.94, 7.66, 4.34], [7.8, 8.18, 1.14], [2.56, 10.1, 4.56], [2.3, 0.01, 6.98], [8.41, 1.86, 9.64], [5.84, 6.6, 1.65], [8.13, 10.63, 4.49], [6.11, 1.16, 4.91], [7.74, 5.76, 0.26], [8.51, 6.45, 4.92], [6.2, 0.87, 9.31], [10.13, 8.49, 9.49], [6.68, 8.55, 4.57], [4.27, 1.63, 6.95], [6.94, 2.82, 7.79], [4.59, 9.87, 6.27], [6.67, 4.85, 3.91], [3.57, 5.73, 2.39], [4.14, 5.94, 11.0], [3.74, 0.19, 9.18], [1.62, 3.37, 2.3]], "P": [[4.61, 5.63, 1.39], [6.56, 6.29, 7.59], [7.78, 9.28, 5.22], [1.07, 7.23, 3.5], [6.9, 2.23, 9.11], [10.33, 3.98, 5.55], [8.87, 0.51, 10.31], [6.98, 7.11, 0.62], [0.26, 5.29, 10.56]], "Si": [[5.1, 0.09, 1.5], [2.96, 9.9, 6.11], [4.86, 6.68, 9.74], [2.06, 2.76, 10.16], [2.56, 7.34, 7.83], [9.84, 9.97, 8.86], [1.25, 4.29, 3.58], [5.8, 9.17, 7.09], [2.84, 0.2, 3.51], [5.64, 4.87, 5.15], [1.01, 1.95, 1.8], [8.87, 1.92, 1.75], [8.78, 4.79, 1.09], [3.1, 1.03, 7.92], [8.25, 5.13, 4.08], [9.89, 7.12, 5.51], [2.95, 5.88, 5.31], [4.73, 1.87, 5.4], [7.1, 0.57, 3.79], [5.19, 10.72, 9.61], [4.99, 3.0, 0.2], [10.72, 7.26, 8.58]]}}, "density": {"method": "The volume that VASP's r²SCAN+rVV10 gave after the learned potential's quench.", "known_error": "It was 4% from the measured density (root mean square) in 45 oxide glasses and dense films.", "g_per_cm3": 2.45}, "thermal_conductivity": {"method": "Calculated by the harmonic theory of Allen and Feldman, in r²SCAN+rVV10 without spin, by our plane-wave PAW DFT code. That relaxed the cell's atoms again at its volume, to 0.003 eV/Å, and found its force constants by perturbation theory, at 500 eV and Γ. They were interpolated to 4×4×4 wavevectors, with the long-ranged forces of the Born charges. A mode's diffusivity sums its couplings to the others by the heat flux, and we gave that sum's delta function a Gaussian's standard deviation of 1.5 meV, which is four spacings of the lower half of the modes. The modes have Bose–Einstein statistics, and the structure is frozen at every temperature. Anharmonicity, the long free paths of sound waves, any electrons' heat and a film's interfaces are left out.", "known_error": "It usually reads low, and it failed its check on films. For about 55 bulk oxide glasses at room temperature, it gave a median 0.8 of the measured value, and 0.65 to 1.1 for eight in ten. About a quarter of those were measured as diffusivities, which we multiplied by our own heat capacities. For 19 oxide and nitride films the median was 0.8 too, but that range was 0.5 to 1.6, and it predicted the changes between one laboratory's films no better than assuming none. In–Zn and In–Ga–Zn oxides read 0.45 to 0.75, and no oxide of Hf or Zr could be checked. Other temperatures are nearly unchecked, and the cold values can be much lower still, as Si₃N₄'s was at 100 K.", "at_300_k_w_per_m_k": 0.814, "along_x_y_and_z_at_300_k_w_per_m_k": [0.912, 0.703, 0.828], "by_temperature_w_per_m_k": {"100 K": 0.414, "150 K": 0.567, "200 K": 0.675, "250 K": 0.754, "300 K": 0.814, "400 K": 0.898, "500 K": 0.952, "600 K": 0.987}}, "dielectric_response": {"method": "Perturbation theory in r²SCAN+rVV10 by our DFT code, on a shifted 2×2×2 mesh, with the ions' part from the harmonic modes at Γ. One soft mode can dominate that part in a cell.", "known_error": "These weren't themselves checked against measurements. In 356 oxide cells both constants were a median 2% above those of a method in VASP, whose static constant erred by about 25% against measured oxides. That one was 1.6 to 1.8 times too high for five of nine films with much La or Zr, and only 0.4 to 0.6 of the four highest measured constants, those of Nb₂O₅, SrTa₂O₆, LaLuO₃ and a bismuth borate.", "electronic_dielectric_constant": 2.28, "static_dielectric_constant": 4.66, "mean_born_charges_e": {"K": 1.26, "O": -1.55, "P": 3.34, "Si": 3.3}}, "run_times": ["r²SCAN+rVV10 relaxation, perturbation theory with a field and Allen–Feldman sums in our DFT code (99 atoms): 456 s on 16 vCPUs (AMD EPYC)."]}